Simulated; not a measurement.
{"formula": "BiNbO4", "space_group": "P-1", "property": "surface energy and band edges", "of": {"face": "(0 1 1)", "termination": "O, with O at 0.24 Å, O at 0.59 Å and Nb at 0.71 Å beneath it as cut"}, "method": {"name": "r²SCAN on a slab, with HSE06 for the band edges that are marked so", "program": "dft", "known_error": "In our tests on ten faces, ionisation energies were on average 0.4 eV off in HSE06 and 0.8 in r²SCAN, and up to 1.1 and 1.7 too low (MgO), and seven faces' affinities 0.3 and 0.4 eV off on average, and up to 0.9 and 1.2; the surface energy is untested."}, "notes": ["The slab is bare and stoichiometric. A learned potential (PET-OMat) chose its cut and starting positions, from which r²SCAN relaxed it, with its middle held. A reconstruction may have been missed.", "The remaining notes are on the crystal's structure and ground state.", "A real form can lie above another if it is made at high pressure or temperature. DFT can also misrank two forms, as r²SCAN puts rutile above anatase, and hcp Co above bcc.", "With spin–orbit coupling a gap in r²SCAN is usually too narrow, so it needn't be nearer the real one than the gap without."], "caution": "Some of these results are doubtful; see the notes after them.", "structure": {"cell": {"a": 5.543, "b": 7.651, "c": 7.973, "alpha": 77.79, "beta": 89.74, "gamma": 92.86}, "sites": [["Bi", "2i", 0.2169, 0.1667, 0.1264], ["Bi", "2i", 0.2651, 0.1219, 0.6282], ["Nb", "2i", 0.255, 0.6747, 0.1779], ["Nb", "2i", 0.2768, 0.6554, 0.6783], ["O", "2i", 0.0386, 0.8442, 0.6472], ["O", "2i", 0.0626, 0.4534, 0.7177], ["O", "2i", 0.0586, 0.894, 0.1765], ["O", "2i", 0.2011, 0.6704, 0.9515], ["O", "2i", 0.3434, 0.6808, 0.4472], ["O", "2i", 0.4209, 0.448, 0.2286], ["O", "2i", 0.4599, 0.1701, 0.8612], ["O", "2i", 0.4943, 0.104, 0.3219]], "relaxed_in": "r²SCAN", "starting_structure": "a measured one from the Crystallography Open Database", "slab": {"atoms": 72, "thickness_A": 18.2, "surface_cell": {"a": 5.54, "b": 9.81, "gamma": 92.4}}}, "values": {"surface_energy_J_per_m2": 0.9, "ionisation_energy_eV": 7.9, "electron_affinity_eV": 4.85, "ionisation_energy_hse06_eV": 8.42, "electron_affinity_hse06_eV": 4.58, "gap_at_face_eV": 3.05, "tensile_surface_stress_averaged_over_directions_N_per_m": -0.4, "outer_atoms_move_out_from_slab_middle_A": {"O": 0.47}}, "ground_state": {"method": "r²SCAN", "program": "dft", "energy_above_hull_meV_per_atom": 8, "magnetic_order": "none"}, "notes_on_the_results": {"notes": ["Relaxing moves O atoms by up to 1.1 Å, so the values are of a face that has rearranged, and may no longer end as it was cut.", "The cut breaks 7.4 Nb–O (2.04 to 2.21 Å) and 3.7 Bi–O (2.24 Å) bonds per nm², besides 7.4 Bi–O (2.97 to 3.04 Å) contacts, for the two new faces together.", "The values leave out spin–orbit coupling, which takes the crystal's gap from 3.05 to 2.94 eV, and can move both band edges.", "Another cut of this face gives 0.86 J/m².", "The remaining notes are on the crystal's structure and ground state.", "The crystal lies 8 meV per atom above another structure of this formula, a measured one (COD 1532718) in space group Pnna.", "Without spin–orbit coupling, a wide gap in r²SCAN of an oxide of Bi is typically within about 10% of the measured edge of absorption."]}, "run_times": {"this_property": ["The learned potential PET-OMat, first guess at the structure, which DFT may not use (24 atoms): 14 s on 4 vCPUs (Intel Xeon).", "The learned potential PET-OMat, screening and relaxations of candidate slabs, 4 runs: from 2.9 min (at most 128 atoms, 1 face) to 9.9 min (at most 128 atoms, 16 faces) on 16 vCPUs (AMD EPYC), summing to 22 min.", "r²SCAN relaxation in a fixed cell, 10 runs (cell with vacuum): from 20 s (48 atoms, 9 k-points, 9 steps) to 52 s (72 atoms, 9 k-points, 10 steps) on 16 vCPUs (AMD EPYC), summing to 5.7 min.", "r²SCAN single point, 18 runs: from 8 s (24 atoms, 48 k-points) to 30 s (72 atoms, 12 k-points, cell with vacuum) on 16 vCPUs (AMD EPYC), summing to 5.2 min.", "r²SCAN single point with band energies, 5 runs (72 atoms, 12 k-points, cell with vacuum): from 51 s (bands at 22 k-points) to 79 s (bands at 29 k-points) on 16 vCPUs (AMD EPYC), summing to 5.3 min.", "r²SCAN single point with band energies, 2 runs (24 atoms, bands at 1 k-point): 12 s (18 k-points) and 14 s (24 k-points) on 4 vCPUs (AMD EPYC).", "HSE06 single point with band energies (24 atoms, 18 k-points, bands at 1 k-point): 31 s on 16 vCPUs (AMD EPYC).", "HSE06 single point, 5 runs (48 atoms, 6 k-points, cell with vacuum): 14 to 20 min each on 16 vCPUs (AMD EPYC), summing to 83 min.", "Together these used 32 vCPU-hours.", "These runs were for 5 cuts of its faces together."]}}